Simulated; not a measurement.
{"formula": "Y5Al", "space_group": "P4/mmm", "property": "orbital make-up of the electronic states", "method": {"name": "r²SCAN, with Löwdin's projections of the states", "program": "our DFT code", "known_error": "In our tests on 61 crystals, our DFT code and VASP agreed within 0.05 eV on a centre and 1 point on a share nine times in ten, but another choice of orbitals often changes a share by 10 to 60% of itself, and typically moves a centre by 0.1 eV, or by 0.3 for an early metal's d and 0.7 for a metal's p."}, "notes": ["Our DFT code projects the states on free atoms' orbitals, made orthogonal by Löwdin's method, and our own script averages over energy, so counts and shares are approximate.", "A shell's centre is the mean energy of the middle 80% of its filled states, over all its element's atoms, and its marks are the means around their 10% and 90% points. Its count includes its share of the bonds, so a formally empty shell has one too.", "Energies are from the Fermi level, and states are counted down to −17 eV. A shell may have gaps between its marks, so its centre is a mean and needn't be a level. Weight in a distant band can pull a mark far out, and the centre too.", "Densities of states are of both spins, and are converged to about 5%, except beside narrow peaks and in dips. Those at the Fermi level are averaged over about 0.1 eV, so beside a steep edge they take in its tail.", "The rest of the states lies in shells that aren't named, such as most elements' outer s, or in no orbital, as between the atoms. Most metals' empty p shells aren't projected on, so their neighbours' counts and shares take in part of that weight.", "The d shell of Y is wide enough to take in part of the neighbours' states, so its weight in the filled states and at the Fermi level can be too high.", "The remaining notes are on the crystal's structure and ground state.", "r²SCAN can give a metal moments that are too large, or that the real one lacks, and can choose the wrong order."], "values": {"filled_shells": {"Y 4d": {"electrons_per_atom": 2.0, "centre_eV": -1.05, "lower_mark_eV": -2.7, "upper_mark_eV": -0.2}, "Al 3p": {"electrons_per_atom": 2.3, "centre_eV": -1.78, "lower_mark_eV": -4.0, "upper_mark_eV": -0.4}}, "states_at_the_fermi_level_per_eV_per_atom": 0.76, "mean_states_per_eV_per_atom_in_ranges_from_the_fermi_level": {"−1.5 to 0 eV": 1.04, "−0.3 to 0 eV": 0.89, "0 to 0.3 eV": 0.74, "0 to 1.5 eV": 1.12}, "shares_at_the_fermi_level_percent": {"Y 4d": 80, "Al 3p": 7, "the rest": 13}, "states_at_the_fermi_level_per_eV_per_atom_of_its_element": {"Y 4d": 0.73, "Al 3p": 0.32}}, "structure": {"cell": {"a": 3.691, "c": 13.343}, "sites": [["Y", "1a", 0, 0, 0], ["Y", "2g", 0, 0, 0.3657], ["Y", "2h", 0.5, 0.5, 0.1863], ["Al", "1d", 0.5, 0.5, 0.5]], "relaxed_in": "r²SCAN", "starting_structure": "a calculated one from the Alexandria database"}, "ground_state": {"method": "r²SCAN", "program": "our DFT code", "energy_above_hull_meV_per_atom": 49, "magnetic_order": "antiferromagnetic"}, "notes_on_the_results": {"notes": ["Within 1.5 eV of the Fermi level the density of states, per eV and atom and averaged over about 0.1 eV, is highest (1.82) at +1.10 eV. Within 1.5 eV of the Fermi level it is lowest (0.68) at +0.25 eV."]}, "run_times": {"this_property": ["Our DFT code, r²SCAN single point with density of states (12 atoms, 300 k-points, 972-point k-mesh for the density of states, spin-polarised): 45 s on 16 vCPUs (AMD EPYC)."]}}